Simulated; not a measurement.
{"formula": "C8H5BF3IO4", "space_group": "P-1", "property": "refractive index and optical absorption", "method": {"name": "r²SCAN+rVV10 by independent particles, moved to HSE06's gap, without excitons, local fields, phonons or spin–orbit coupling", "program": "dft", "known_error": "In our tests on three crystals of molecules or rare-gas atoms the refractive index was 6 to 9% too high, partly because their relaxed cells are denser than the measured ones."}, "notes": ["Local fields, which are strong in a molecule or a molecular ion, would lower the index most along its bonds, and can halve the birefringence, though they hardly changed a carbonate's. If p, d or f levels of I form a band edge, spin–orbit coupling mixes them, which can brighten a weak or forbidden transition, though not one that parity forbids, and can shrink the spread between polarisations.", "The onsets rest on HSE06's gap, which is too narrow in such crystals, and leave out excitons, which lower a real edge and so take back much of that error, or reverse it. In our two tests, that gap lay 0.3 and 0.4 eV above the measured edge of absorption.", "Coordinates of k are in the reciprocal axes of the conventional cell.", "The remaining notes are on the crystal's structure and ground state.", "In a crystal of molecules, the gap in r²SCAN+rVV10 was typically 35 to 45% narrower than by G₀W₀ in our tests."], "caution": "The crystal's structure or ground state is in some doubt; see the notes after the results.", "values": {"refractive_index_at_long_wavelengths": 1.78, "electronic_permittivity": 3.17, "refractive_index_at_589_nm": 1.82, "refractive_index_at_589_nm_by_polarisation": {"at 24° from b": 1.51, "at 49° from c": 1.95, "at 42° from c": 1.98}, "birefringence_at_long_wavelengths": 0.421, "birefringence_at_589_nm": 0.467, "abbe_number": 25, "onset_of_direct_absorption_at_1_per_μm_eV": 4.9, "onset_above_band_gap_eV": 0.56, "onset_of_direct_absorption_at_10_per_μm_eV": 5.12, "direct_absorption_at_589_nm_per_μm": 0, "efficiency_of_an_ideal_solar_cell_0.5_μm_thick_by_direct_absorption_percent": 0.0}, "structure": {"cell": {"a": 5.37, "b": 7.142, "c": 13.536, "alpha": 89.67, "beta": 88.5, "gamma": 107.39}, "sites": [["C", "2i", 0.0363, 0.2093, 0.1951], ["C", "2i", 0.0426, 0.804, 0.7064], ["C", "2i", 0.1059, 0.3015, 0.3688], ["C", "2i", 0.1874, 0.7907, 0.0772], ["C", "2i", 0.2643, 0.829, 0.1866], ["C", "2i", 0.284, 0.336, 0.1714], ["C", "2i", 0.351, 0.4296, 0.3417], ["C", "2i", 0.4406, 0.4459, 0.2439], ["H", "2i", 0.0182, 0.3069, 0.619], ["H", "2i", 0.0854, 0.8758, 0.861], ["H", "2i", 0.3537, 0.3471, 0.0952], ["H", "2i", 0.367, 0.4569, 0.7761], ["H", "2i", 0.4738, 0.5126, 0.3985], ["B", "2i", 0.0134, 0.7403, 0.5245], ["O", "2i", 0.1111, 0.3487, 0.5561], ["O", "2i", 0.0984, 0.7716, 0.2527], ["O", "2i", 0.2524, 0.8798, 0.5169], ["O", "2i", 0.4942, 0.0748, 0.8064], ["I", "2i", 0.4019, 0.9929, 0.6493], ["F", "2i", 0.0638, 0.3112, 0.9302], ["F", "2i", 0.2282, 0.9618, 0.0282], ["F", "2i", 0.3311, 0.691, 0.0313]], "relaxed_in": "r²SCAN+rVV10", "starting_structure": "a measured one from the Crystallography Open Database"}, "ground_state": {"method": "r²SCAN+rVV10", "program": "dft", "energy_above_hull_meV_per_atom": 388, "magnetic_order": "none"}, "notes_on_the_results": {"notes": ["Every transition is moved up by 0.85 eV, which makes the least direct gap 4.34 eV, as in HSE06. That is also its band gap.", "The transition across r²SCAN+rVV10's least direct gap, at the zone-boundary point k = (0, 0, 0.5), is forbidden or nearly so: its Kane energy 2|p|²/m is under 0.01 eV. The first transition at that point whose mean Kane energy is 1 eV or more lies 0.79 eV higher.", "Direct absorption that is under 1 per μm, but can still matter in a thick piece, begins at the least direct gap of 4.34 eV.", "Some polarisation reaches 1 per μm at 4.49 eV, and at 4.98 eV all of them do, a spread of 0.49 eV. The first polarisation lies at 52° from b and the last at 25° from b, 77° apart. In between, the strongest absorption falls back to 1.2 per μm, at 4.77 eV.", "Up to 11 eV, the mean ε₂, smoothed by 0.1 eV, has 5 peaks, of which the lowest in energy and the most prominent are 5.2 at 5.5 eV, 5.0 at 5.9 eV, 4.3 at 6.5 eV and 1.6 at 9.5 eV.", "The remaining notes are on the crystal's structure and ground state.", "The crystal's relaxation moved far from the starting structure.", "Its volume ends 8% smaller and its cell's b ends 10% shorter than in the measured structure from which it began. The calculation leaves out thermal and zero-point expansion."]}, "run_times": {"this_property": ["HSE06 single point with band energies (44 atoms, 16 k-points, bands at 4 k-points): 32 s on 16 vCPUs (Intel Xeon).", "r²SCAN+rVV10 single point with independent-particle optics (44 atoms, 40 k-points, 20-point k-mesh for the optics, 217 bands, k·p interpolation between the k-points): 34 s on 16 vCPUs (Intel Xeon).", "r²SCAN+rVV10 single point with independent-particle optics (44 atoms, 40 k-points, 1 k-point for the optics, 64 empty bands): 24 s on 16 vCPUs (Intel Xeon).", "Together these used 24 vCPU-minutes."]}}